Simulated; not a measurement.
{"formula": "Ca3Mg2Ag7", "space_group": "R-3m", "property": "Bader charges", "method": {"name": "r²SCAN, with Bader's analysis of the density", "program": "our DFT code", "known_error": "In our tests on over 100 crystals, our DFT code's and VASP's mean charges of an element differed by 0.01 e in the median, and by about 0.3 e at most, in perchlorates, where our DFT code's match a calculation with all the electrons."}, "notes": ["Sites are numbered by element in the order of the structure's list, and are given only where an element's atoms differ by 0.05 e or more.", "A Bader charge is not an oxidation state: in a salt it's usually smaller, and in an alloy it also counts how the atoms share the space.", "Our own script averages the atoms' charges, and gives any maximum of the density on a bond between two like atoms of a non-metal or metalloid to those atoms.", "Electrons between the atoms, as in an electride, count as an atom's unless the density has a maximum there."], "values": {"mean_charges_e": {"Ca": 1.37, "Mg": 1.37, "Ag": -0.98}, "charges_of_unlike_sites_e": {"Ag1": -0.61, "Ag2": -1.04}, "mean_basin_volumes_Å3": {"Ca": 15.8, "Mg": 8.2, "Ag": 28.2}}, "structure": {"cell": {"a": 5.775, "c": 27.171}, "sites": [["Ca", "3a", 0, 0, 0], ["Ca", "6c", 0, 0, 0.1397], ["Mg", "6c", 0, 0, 0.3332], ["Ag", "3b", 0, 0, 0.5], ["Ag", "18h", 0.165, 0.835, 0.2501]], "relaxed_in": "r²SCAN", "starting_structure": "a calculated one from the Alexandria database"}, "ground_state": {"method": "r²SCAN", "program": "our DFT code", "energy_above_hull_meV_per_atom": 28, "magnetic_order": "none"}, "run_times": {"this_property": ["Our DFT code, r²SCAN single point with Bader charges (12 atoms, 392 k-points): 32 s on 4 vCPUs (AMD EPYC)."]}}